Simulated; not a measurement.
{"formula": "Y2Nb4Al3C3", "space_group": "C2/c", "property": "plasma frequency and Fermi velocity", "method": {"name": "r²SCAN", "program": "The DFT code and BoltzTraP2 26.3.1", "known_error": "In our tests on 28 metals, its plasma frequencies missed the measured ones by 13% in the median and were mostly too high, most of all in the magnets Fe and FeSn, at 1.7 and 2.6 times the measured."}, "notes": ["BoltzTraP2 interpolated the bands from 1116 irreducible k-points. The sums over the Fermi surface are at 300 K, without spin–orbit coupling. The plasma frequency is Drude's, unscreened. All electrons are taken to have one mean free path λ, which isn't calculated. Correlations that make electrons heavier are left out.", "These are the figures of the magnetic order that is given, and can change much with that order."], "caution": "The crystal's structure or ground state is in some doubt; see the notes after the results.", "values": {"plasma_frequency_eV": 2.04, "rms_fermi_velocity_1e5_m_per_s": 2.34, "resistivity_times_mean_free_path_1e-16_ohm_m2": 30.4, "lowest_plasma_frequency_eV": 1.84, "highest_plasma_frequency_eV": 2.33, "resistivity_times_mean_free_path_along_best_axis_1e-16_ohm_m2": 23.9, "resistivity_times_mean_free_path_along_worst_axis_1e-16_ohm_m2": 36.8, "spin_polarisation_of_current_percent": 2}, "structure": {"cell": {"a": 9.773, "b": 5.631, "c": 14.52, "beta": 103.37}, "sites": [["Y", "8f", 0.041, 0.0803, 0.8857], ["Nb", "8f", 0.1106, 0.4051, 0.079], ["Nb", "8f", 0.2289, 0.4217, 0.421], ["Al", "4e", 0, 0.4239, 0.25], ["Al", "8f", 0.247, 0.1604, 0.2518], ["C", "4c", 0.25, 0.25, 0], ["C", "8f", 0.0869, 0.2613, 0.4999]], "relaxed_in": "r²SCAN", "starting_structure": "a calculated one from the Open Quantum Materials Database"}, "ground_state": {"method": "r²SCAN", "program": "dft", "energy_above_hull_meV_per_atom": 0, "magnetic_order": "ferromagnetic", "kind_of_order_is_decided_in_this_method": false}, "notes_on_the_results": {"notes": ["The plasma frequency is 2.33 eV at 6° from a, 1.91 at 6° from the normal to the ab plane and 1.84 along b, with a root mean square of 2.04.", "The resistivity times λ is 23.9 × 10⁻¹⁶ Ω m² at 10° from a, 33.8 at 10° from the normal to the ab plane and 36.8 along b, with a harmonic mean of 30.4.", "The mean plasma frequency is 1.45 eV for the majority spin and 1.43 eV for the minority spin, which add in squares. In these sums the two spins have 0.27 and 0.20 states per eV and atom, with root-mean-square velocities of 2.20 and 2.50 × 10⁵ m/s. With one relaxation time, the current's spin polarisation is 2%, in favour of the majority spin.", "The remaining notes are on the crystal's structure and ground state.", "The magnetic order is undecided, since the lowest states are too close to rank with confidence. DFT often gives a metal weak moments that the real one lacks, so this one's may not be real."]}, "run_times": {"this_property": ["r²SCAN single point with band energies, 9 runs (24 atoms, 243 k-points, spin-polarised): from 45 s (bands at 57 k-points) to 2.0 min (bands at 320 k-points) on 16 vCPUs (AMD EPYC), summing to 13 min.", "BoltzTraP2, band interpolation and Boltzmann transport, 4 runs (24 atoms): from 4 s (18 bands, 57 irreducible k-points) to 11 s (19 bands, 1,116 irreducible k-points) on 4 vCPUs (AMD EPYC), summing to 25 s.", "Together these used 3.5 vCPU-hours."]}}